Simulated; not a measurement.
{"formula": "YGe3", "space_group": "Cmcm", "property": "plasma frequency and Fermi velocity", "method": {"name": "r²SCAN", "program": "The DFT code and BoltzTraP2 26.3.1", "known_error": "In our tests on 28 metals, its plasma frequencies missed the measured ones by 13% in the median and were mostly too high, most of all in the magnets Fe and FeSn, at 1.7 and 2.6 times the measured."}, "notes": ["BoltzTraP2 interpolated the bands from 1443 irreducible k-points. The sums over the Fermi surface are at 300 K, without spin–orbit coupling. The plasma frequency is Drude's, unscreened. All electrons are taken to have one mean free path λ, which isn't calculated. Correlations that make electrons heavier are left out."], "values": {"plasma_frequency_eV": 5.18, "rms_fermi_velocity_1e5_m_per_s": 8.44, "resistivity_times_mean_free_path_1e-16_ohm_m2": 16.6, "lowest_plasma_frequency_eV": 2.77, "highest_plasma_frequency_eV": 6.24, "resistivity_times_mean_free_path_along_best_axis_1e-16_ohm_m2": 12.2, "resistivity_times_mean_free_path_along_worst_axis_1e-16_ohm_m2": 41.3}, "structure": {"cell": {"a": 4.022, "b": 21.1, "c": 3.899}, "sites": [["Y", "4c", 0, 0.0839, 0.25], ["Ge", "4c", 0, 0.4623, 0.25], ["Ge", "4c", 0, 0.6905, 0.25], ["Ge", "4c", 0, 0.8075, 0.25]], "relaxed_in": "r²SCAN", "starting_structure": "a calculated one from the Materials Project"}, "ground_state": {"method": "r²SCAN", "program": "dft", "energy_above_hull_meV_per_atom": 43, "magnetic_order": "none"}, "notes_on_the_results": {"notes": ["The plasma frequency is 6.24 eV along c, 5.81 along a and 2.77 along b, with a root mean square of 5.18.", "The resistivity times λ is 12.2 × 10⁻¹⁶ Ω m² along c, 13.4 along a and 41.3 along b, with a harmonic mean of 16.6."]}, "run_times": {"this_property": ["r²SCAN single point with band energies (8 atoms, 288 k-points, bands at 96 k-points): 14 s on 4 vCPUs (AMD EPYC).", "r²SCAN single point with band energies, 6 runs (8 atoms, 288 k-points): from 8 s (bands at 320 k-points) to 60 s (bands at 1,443 k-points) on 16 vCPUs, summing to 2.0 min.", "BoltzTraP2, band interpolation and Boltzmann transport, 4 runs (8 atoms, 5 bands): from 7 s (96 irreducible k-points) to 14 s (1,443 irreducible k-points) on 4 vCPUs (AMD EPYC), summing to 37 s.", "Together these used 36 vCPU-minutes."]}}